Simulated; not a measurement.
{"formula": "Ni2Mo3O8", "space_group": "P6_3mc", "property": "infrared spectrum", "method": {"name": "r²SCAN+U (U = 2.4 eV on Ni and 2.7 eV on Mo), from the harmonic vibrations at Γ and the Born charges, with those charges from Berry phases, and with the electronic permittivity in HSE06", "program": "dft", "known_error": "In our tests of r²SCAN on 200 measured infrared and Raman lines of 41 crystals, half of the frequencies were within 1.6% and nine in ten within 7%, soft ones worst, but no intensity was compared with a measurement; none of those tests was on a magnet."}, "notes": ["By symmetry, the optical modes are 13E2, seen in Raman spectra alone; 9A1 + 12E1, seen in both Raman and infrared spectra; and 3A2 + 10B1 + 3B2, seen in neither.", "The magnetic order has less symmetry than the atoms, and the modes are averaged over its domains, so any splitting that it causes is left out.", "The lines are at their harmonic, transverse frequencies. Stability away from Γ wasn't calculated. Intensities are areas, averaged over directions and for a mole of the formula as it's written. A relative one has the largest as 100, and is null where symmetry forbids the line. Brackets give the direction of the field that is absorbed. Only the main shares of the kinetic energy are given. A line with no motion named may still stretch bonds.", "The remaining notes are on the crystal's structure and ground state.", "In our tests on oxides of divalent Mn or Ni, the gap in r²SCAN with a U was mostly too narrow, by up to 1.8 eV.", "r²SCAN+U can choose the wrong magnetic order, or give one to a crystal that really has none.", "A U works against bonds between atoms of Mo or W, and favours moments in their place: in our tests with r²SCAN, it removed the pairs of MoO₂'s measured structure, and took the real La₂Mo₂O₇ from 9 to 67 meV per atom above the hull. This crystal has such bonds, so its energy above the hull is probably too high."], "caution": "Some of these results are doubtful; see the notes after them.", "values": {"infrared_active_lines": 21, "strongest_line_cm-1": 486, "its_intensity_km_per_mol": 2038, "total_intensity_km_per_mol": 8786, "highest_polar_longitudinal_frequency_cm-1": 838, "lines": [{"frequency_cm-1": 55, "symmetry": "E2", "relative_intensity": null, "raman_active": true, "kinetic_energy": "Mo 65%, O 22%"}, {"frequency_cm-1": 148, "symmetry": "A2", "relative_intensity": null, "raman_active": false, "kinetic_energy": "Mo 90%"}, {"frequency_cm-1": 149, "symmetry": "B2", "relative_intensity": null, "raman_active": false, "kinetic_energy": "Mo 90%"}, {"frequency_cm-1": 158, "symmetry": "E2", "relative_intensity": null, "raman_active": true, "kinetic_energy": "Ni 84%"}, {"frequency_cm-1": 164, "symmetry": "B1", "relative_intensity": null, "raman_active": false, "kinetic_energy": "Mo 77%, O 23%"}, {"frequency_cm-1": 165, "symmetry": "E1 (⊥ c)", "relative_intensity": 0, "raman_active": true, "kinetic_energy": "Ni 59%, Mo 32%"}, {"frequency_cm-1": 196, "symmetry": "E1 (⊥ c)", "relative_intensity": 0, "raman_active": true, "kinetic_energy": "Ni 46%, Mo 38%, O 16%"}, {"frequency_cm-1": 197, "symmetry": "E2", "relative_intensity": null, "raman_active": true, "kinetic_energy": "Mo 61%, Ni 31%"}, {"frequency_cm-1": 207, "symmetry": "A1 (∥ c)", "relative_intensity": 0, "raman_active": true, "kinetic_energy": "Ni 92%"}, {"frequency_cm-1": 213, "symmetry": "B1", "relative_intensity": null, "raman_active": false, "kinetic_energy": "Ni 96%"}, {"frequency_cm-1": 218, "symmetry": "E2", "relative_intensity": null, "raman_active": true, "kinetic_energy": "Ni 48%, Mo 37%, O 15%"}, {"frequency_cm-1": 226, "symmetry": "E1 (⊥ c)", "relative_intensity": 6, "raman_active": true, "kinetic_energy": "Ni 47%, Mo 45%"}, {"frequency_cm-1": 251, "symmetry": "B1", "relative_intensity": null, "raman_active": false, "kinetic_energy": "Ni 91%"}, {"frequency_cm-1": 271, "symmetry": "A1 (∥ c)", "relative_intensity": 15, "raman_active": true, "kinetic_energy": "Ni 75%"}, {"frequency_cm-1": 284, "symmetry": "E2", "relative_intensity": null, "raman_active": true, "kinetic_energy": "O 80%, Mo 19%"}, {"frequency_cm-1": 299, "symmetry": "E1 (⊥ c)", "relative_intensity": 4, "raman_active": true, "kinetic_energy": "O 86%"}, {"frequency_cm-1": 318, "symmetry": "E1 (⊥ c)", "relative_intensity": 37, "raman_active": true, "kinetic_energy": "O 68%, Mo 29%", "motion": "stretches Ni–O"}, {"frequency_cm-1": 328, "symmetry": "E2", "relative_intensity": null, "raman_active": true, "kinetic_energy": "O 80%", "motion": "stretches Ni–O"}, {"frequency_cm-1": 352, "symmetry": "E1 (⊥ c)", "relative_intensity": 26, "raman_active": true, "kinetic_energy": "Mo 64%, O 30%"}, {"frequency_cm-1": 359, "symmetry": "E2", "relative_intensity": null, "raman_active": true, "kinetic_energy": "Mo 64%, O 26%"}, {"frequency_cm-1": 363, "symmetry": "B1", "relative_intensity": null, "raman_active": false, "kinetic_energy": "O 84%"}, {"frequency_cm-1": 373, "symmetry": "A1 (∥ c)", "relative_intensity": 5, "raman_active": true, "kinetic_energy": "O 78%, Mo 18%"}, {"frequency_cm-1": 391, "symmetry": "A2", "relative_intensity": null, "raman_active": false, "kinetic_energy": "O 90%", "motion": "stretches Mo–O"}, {"frequency_cm-1": 395, "symmetry": "B2", "relative_intensity": null, "raman_active": false, "kinetic_energy": "O 92%", "motion": "stretches Mo–O"}, {"frequency_cm-1": 418, "symmetry": "B2", "relative_intensity": null, "raman_active": false, "kinetic_energy": "O 98%", "motion": "stretches Mo–O"}, {"frequency_cm-1": 419, "symmetry": "A2", "relative_intensity": null, "raman_active": false, "kinetic_energy": "O 99%", "motion": "stretches Mo–O"}, {"frequency_cm-1": 448, "symmetry": "E2", "relative_intensity": null, "raman_active": true, "kinetic_energy": "O 84%, Mo 16%", "motion": "stretches Mo–O"}, {"frequency_cm-1": 453, "symmetry": "A1 (∥ c)", "relative_intensity": 28, "raman_active": true, "kinetic_energy": "O 52%, Mo 48%"}, {"frequency_cm-1": 454, "symmetry": "E1 (⊥ c)", "relative_intensity": 43, "raman_active": true, "kinetic_energy": "O 99%", "motion": "stretches Mo–O"}, {"frequency_cm-1": 454, "symmetry": "E2", "relative_intensity": null, "raman_active": true, "kinetic_energy": "O 97%", "motion": "stretches Mo–O"}, {"frequency_cm-1": 456, "symmetry": "E1 (⊥ c)", "relative_intensity": 40, "raman_active": true, "kinetic_energy": "O 86%", "motion": "stretches Mo–O"}, {"frequency_cm-1": 460, "symmetry": "B1", "relative_intensity": null, "raman_active": false, "kinetic_energy": "Mo 72%, O 26%"}, {"frequency_cm-1": 465, "symmetry": "A1 (∥ c)", "relative_intensity": 2, "raman_active": true, "kinetic_energy": "O 53%, Mo 45%"}, {"frequency_cm-1": 486, "symmetry": "E1 (⊥ c)", "relative_intensity": 100, "raman_active": true, "kinetic_energy": "O 96%", "motion": "stretches Mo–O"}, {"frequency_cm-1": 489, "symmetry": "E2", "relative_intensity": null, "raman_active": true, "kinetic_energy": "O 97%", "motion": "stretches Mo–O"}, {"frequency_cm-1": 498, "symmetry": "B1", "relative_intensity": null, "raman_active": false, "kinetic_energy": "O 80%, Mo 17%", "motion": "stretches Ni–O"}, {"frequency_cm-1": 519, "symmetry": "E1 (⊥ c)", "relative_intensity": 27, "raman_active": true, "kinetic_energy": "O 92%", "motion": "stretches Mo–O"}, {"frequency_cm-1": 523, "symmetry": "E2", "relative_intensity": null, "raman_active": true, "kinetic_energy": "O 93%", "motion": "stretches Mo–O"}, {"frequency_cm-1": 541, "symmetry": "A1 (∥ c)", "relative_intensity": 9, "raman_active": true, "kinetic_energy": "O 93%", "motion": "stretches Ni–O"}, {"frequency_cm-1": 566, "symmetry": "E2", "relative_intensity": null, "raman_active": true, "kinetic_energy": "O 94%", "motion": "stretches Ni–O and Mo–O"}, {"frequency_cm-1": 567, "symmetry": "E1 (⊥ c)", "relative_intensity": 3, "raman_active": true, "kinetic_energy": "O 95%", "motion": "stretches Mo–O and Ni–O"}, {"frequency_cm-1": 581, "symmetry": "B1", "relative_intensity": null, "raman_active": false, "kinetic_energy": "O 97%", "motion": "stretches Ni–O and Mo–O"}, {"frequency_cm-1": 647, "symmetry": "B1", "relative_intensity": null, "raman_active": false, "kinetic_energy": "O 96%", "motion": "stretches Ni–O and Mo–O"}, {"frequency_cm-1": 659, "symmetry": "A1 (∥ c)", "relative_intensity": 2, "raman_active": true, "kinetic_energy": "O 99%", "motion": "stretches Ni–O and Mo–O"}, {"frequency_cm-1": 744, "symmetry": "A1 (∥ c)", "relative_intensity": 9, "raman_active": true, "kinetic_energy": "O 92%", "motion": "stretches Mo–O"}, {"frequency_cm-1": 745, "symmetry": "E1 (⊥ c)", "relative_intensity": 47, "raman_active": true, "kinetic_energy": "O 91%", "motion": "stretches Mo–O and Ni–O"}, {"frequency_cm-1": 749, "symmetry": "E2", "relative_intensity": null, "raman_active": true, "kinetic_energy": "O 91%", "motion": "stretches Mo–O and Ni–O"}, {"frequency_cm-1": 753, "symmetry": "B1", "relative_intensity": null, "raman_active": false, "kinetic_energy": "O 95%", "motion": "stretches Mo–O"}, {"frequency_cm-1": 800, "symmetry": "A1 (∥ c)", "relative_intensity": 28, "raman_active": true, "kinetic_energy": "O 91%", "motion": "stretches Mo–O and Ni–O"}, {"frequency_cm-1": 837, "symmetry": "B1", "relative_intensity": null, "raman_active": false, "kinetic_energy": "O 86%", "motion": "stretches Mo–O"}]}, "structure": {"cell": {"a": 5.745, "c": 9.937}, "sites": [["Ni", "2b", "1/3", "2/3", 0], ["Ni", "2b", "1/3", "2/3", 0.4379], ["Mo", "6c", 0.1456, 0.8544, 0.7007], ["O", "2a", 0, 0, 0.0584], ["O", "2b", "1/3", "2/3", 0.8027], ["O", "6c", 0.1691, 0.8309, 0.3165], ["O", "6c", 0.4886, 0.5114, 0.5843]], "relaxed_in": "r²SCAN+U (U = 2.4 eV on Ni and 2.7 eV on Mo)", "starting_structure": "a calculated one from the Materials Cloud three-dimensional crystals database, as copied in the data set Massive Atomic Diversity"}, "ground_state": {"method": "r²SCAN+U", "program": "dft", "energy_above_hull_meV_per_atom": 127, "magnetic_order": "antiferromagnetic"}, "notes_on_the_results": {"notes": ["The field's k-mesh was a little too coarse. So HSE06's response is corrected by half of the change that PBEsol+U shows from that mesh to a converged one, since HSE06's electronic permittivity changed by about that share in our tests. Uncorrected, the mean electronic permittivity is 5.92. In our tests HSE06's electronic permittivity was 5% below the measured one in MnO, and 7 to 25% below PBEsol+U's in four oxides.", "The Born charges, as means over directions and each element's atoms, are 2.36 for Ni, 3.42 for Mo and −1.87 for O."]}, "run_times": {"this_property": ["r²SCAN+U finite-difference Γ-point phonons with their ground state (52 atoms, 24 k-points, spin-polarised): 4.3 h on 16 vCPUs (AMD EPYC).", "r²SCAN+U single point with Berry-phase polarisation, 47 runs (52 atoms, 45 k-points, spin-polarised): 8.0 to 19 min each on 16 vCPUs (AMD EPYC), summing to 10 h.", "HSE06 single point (52 atoms, 12 k-points, spin-polarised): 38 min on 16 vCPUs (AMD EPYC).", "HSE06 DFPT permittivity and Born charges with their ground state (52 atoms, 12 k-points, spin-polarised): 3.2 h on 32 vCPUs (AMD EPYC).", "PBEsol+U single point (52 atoms, 16 k-points, spin-polarised): 3.1 min on 4 vCPUs (AMD EPYC).", "PBEsol+U single point (52 atoms, 72 k-points, spin-polarised): 5.3 min on 16 vCPUs (AMD EPYC).", "PBEsol+U single point with band energies, 3 runs (52 atoms, 72 k-points, spin-polarised): from 6.0 min (bands at 33 k-points) to 10 min (bands at 55 k-points) on 16 vCPUs (AMD EPYC), summing to 24 min.", "PBEsol+U DFPT permittivity and Born charges with their ground state (52 atoms, 12 k-points, spin-polarised): 24 min on 16 vCPUs (AMD EPYC).", "PBEsol+U DFPT permittivity and Born charges with their ground state (52 atoms, 24 k-points, 96-point k-mesh for the field's response in a reduced basis, spin-polarised): 15 min on 32 vCPUs (AMD EPYC).", "Together these used 366 vCPU-hours."]}}